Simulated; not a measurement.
{"formula": "Mg9Si5", "space_group": "R-3c", "property": "band gap", "method": {"name": "HSE06, without phonons or spin–orbit coupling", "program": "dft", "known_error": "In our tests HSE06 closed several narrow gaps, of up to 0.3 eV, and an optical one of 0.75 eV. A zero can also be false where the real crystal has a lower symmetry."}, "caution": "The crystal's structure or ground state is in some doubt; see the notes after the results.", "values": {"band_gap_eV": 0.0}, "structure": {"cell": {"a": 7.149, "c": 36.581}, "sites": [["Mg", "18e", 0.2536, 0, 0.25], ["Mg", "36f", 0.0369, 0.2888, 0.1372], ["Si", "6b", 0, 0, 0], ["Si", "12c", 0, 0, 0.0799], ["Si", "12c", 0, 0, 0.1933]], "relaxed_in": "r²SCAN", "starting_structure": "a calculated one from the Materials Project"}, "ground_state": {"method": "r²SCAN", "program": "dft", "energy_above_hull_meV_per_atom": 91, "band_gap_eV": 0.0, "magnetic_order": "none"}, "notes_on_the_results": {"notes": ["The bands touch, cross or nearly do, so any gap is under 0.05 eV.", "The band edges aren't followed once the gap has closed, so how far the bands overlap or have crossed is unknown.", "The remaining notes are on the crystal's structure and ground state.", "Another structure of this formula, one from the Materials Project in space group P6_3/m, lies 21 meV per atom below the crystal.", "The ground state's bands, in r²SCAN, touch or overlap only slightly, and that functional can close a real gap."]}, "run_times": {"this_property": ["HSE06 single point with band energies (28 atoms, 32 k-points, bands at 5 k-points): 37 s on 16 vCPUs (AMD EPYC)."]}}